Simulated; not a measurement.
{"formula": "NiPd2Pt", "space_group": "P4/mmm", "property": "magnetic ground state among collinear orders", "method": {"name": "r²SCAN", "program": "dft", "known_error": "On metals of V to Ni other than oxides and halides in our tests, it told rightly whether a magnet has a net moment or is an antiferromagnet in 82 of 96, made strong magnets' net moments 14% too large on average, and gave moments to 13 of 22 that have no magnetic order. Its competing phases and elements may have used any of our builds. Put on one zero, their energies agreed within 0.13 meV per atom in nine of ten, but about one magnetic run in fifty ended in another state."}, "notes": ["The moments are spins alone, and a site's is that within a sphere whose radius is about 0.4 of its atom's shortest bond.", "The values with spin–orbit coupling rest on a further run, with no atom moved and the spins started along c. All the others leave it out.", "Moments that are too large can reverse the polarisation's sign, as they do in iron.", "In our tests r²SCAN made most magnetic metals' net moments too large, a few by over half. A weak moment can be several times too large, and even a large one may not be real."], "caution": "Some of these results are doubtful; see the notes after them.", "structure": {"cell": {"a": 2.744, "c": 7.448}, "sites": [["Ni", "1a", 0, 0, 0], ["Pd", "2h", 0.5, 0.5, 0.2271], ["Pt", "1b", 0, 0, 0.5]], "relaxed_in": "r²SCAN", "starting_structure": "a calculated one from the Alexandria database"}, "values": {"magnetic_order": "ferromagnetic", "kind_of_order_is_decided_in_this_method": true, "net_moment_μB_per_formula_unit": 1.86, "magnetisation_T": 0.39, "site_moments_μB": {"Ni": 1.11, "Pd": 0.34, "Pt": 0.19}, "spin_polarisation_at_fermi_level_percent": -57, "with_spin_orbit": {"sizes_of_spin_moments_μB": {"Ni": 1.09, "Pd": 0.32, "Pt": 0.17}, "net_spin_moment_μB_per_formula_unit": 1.78}, "without_it_on_the_same_k_points": {"sizes_of_spin_moments_μB": {"Ni": 1.11, "Pd": 0.34, "Pt": 0.19}, "net_spin_moment_μB_per_formula_unit": 1.87}, "list_of_orders": [{"order": "parallel spins", "energy_meV_per_magnetic_atom": 0}, {"order": "spins opposed in none of the Ni–Ni pairs at 2.75 Å and all at 7.44 Å", "energy_meV_per_magnetic_atom": 5.0}, {"order": "spins opposed in 1/4 of the Ni–Ni pairs at 2.75 Å and none at 7.44 Å", "energy_meV_per_magnetic_atom": 75}, {"order": "spins opposed in all of the Ni–Ni pairs at 2.75 Å and none at 7.44 Å", "energy_meV_per_magnetic_atom": 81}]}, "ground_state": {"method": "r²SCAN", "program": "dft", "energy_above_hull_meV_per_atom": 42}, "notes_on_the_results": {"notes": ["By their coarse meshes of k-points, the list's energies can be several meV off.", "The polarisation is averaged over about 0.1 eV, and is negative since it favours the minority spin.", "The crystal lies 42 meV per atom above another structure of this formula, one built by analogy with a form of CoPd₂Pt, in space group P4mm.", "This is the lowest state found from 11 collinear starts. The list's distances and energies, per Ni, are from rougher runs with fewer k-points, on the structure relaxed from parallel spins. With the two compared states relaxed and with the full k-points, the best other state lies 21 meV per Ni higher. The list leaves out further states, from +105 up."]}}